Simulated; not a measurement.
{"property": "capture of carriers at a defect's level", "host": "germanium", "formula": "Ge", "space_group": "Fd-3m", "defect": "N on a site of Ge next to a vacancy of Ge", "symbol": "N_Ge–v_Ge", "level": "(-1/-2)", "series": ["Capture at the levels of N_Ge–v_Ge in germanium", "Capture at the (-1/-2) level of N_Ge in germanium, alone and with a neighbouring defect", "Capture at the (-1/-2) level of v_Ge in germanium, alone and with a neighbouring defect"], "method": "Every value is calculated by DFT, and not measured, in our plane-wave PAW DFT code. Each is under its method's name: the screened hybrid HSE06; DD-r²SCAN, which is r²SCAN with a share of 1/ε∞ = 0.065 of unscreened exact exchange; the middle-range hybrid HISS; or plain r²SCAN, whose gap is too narrow. The cell has 216 sites, on the measured lattice (at 298 K, doi:10.1107/S0021889875010965), with a shifted 2×2×2 k-mesh and smooth cutoffs centred on 480 eV (HSE06 and HISS) and 510 eV (DD-r²SCAN and r²SCAN). The defect's runs and the band edges take large frozen cores for Ge. Each charge's start came from a search of many sites, shapes and spins in r²SCAN and HSE06, on an earlier build. HSE06 relaxed those starts. To find two states that a downhill path joins, one charge's structure is then given the other charge and relaxed. Each method relaxed both states at those spins, and followed each along the line through the minima, with closed shells kept unpolarised. Lower electronic states were searched for at both minima's structures, and not at the other points. The points take a looser SCF tolerance than the default, which moved a test's energy by under 0.2 meV. Where the carrier leaves its orbital on the defect, the difference of the two curves is extended as a straight line. Levels have Kumagai and Oba's correction (Phys. Rev. B 89, 195205), and count from that method's own band edges. Cross-sections follow Alkauskas, Yan and Van de Walle (Phys. Rev. B 90, 075202), on each method's anharmonic curves. All take HSE06's electron–phonon coupling with the bands within 26 meV of the edge, uncorrected for the cell's charge, and a point charge's Sommerfeld factor at HSE06's harmonic mean mass. That analysis is by our own code. There is no spin–orbit coupling, dispersion term, vibrational entropy or narrowing of the gap by vibrations.", "lab_check": {"result": "This kind missed most of the marks that were set before it was compared with measurements. Only its levels passed. The figures are HSE06's, mostly for Si, Ge and GaN, and no gate oxide or silicon nitride was checked.", "levels": "Passed in HSE06 and DD-r²SCAN, and missed in the other two. 55 of 57 were found, and missed by 0.13 eV on average (10% of the gap), and by up to 0.67. DD-r²SCAN's missed by 0.13, HISS's by 0.18 and r²SCAN's by 0.28. Differences within a host missed by 0.14 eV, which is 90% of their mean size, though those over 0.2 eV had the right sign in 93% of pairs. The only three in oxides (Ga₂O₃ and ZnO) were all about 0.4 eV too shallow (34 to 71% of their depth). HSE06's gaps of GaN and AlN are 8% too narrow, and the other hybrids' 5 to 16% too wide. Oxides' gaps may be further off.", "relaxation_energies": "Missed. 20 were too large by 0.17 eV on average (53% of the measured mean), as an offset and not a factor, and the other hybrids' were larger still. In GaN about 0.07 eV of that comes from how the measured ones are defined. Changes within a host were good to 28%, and those over 0.1 eV had the right sign in 96% of pairs. Ten phonon energies were 37% too low, largely as they leave out the ions beyond the cell.", "light": "Missed. All 16 energies were too low, by 0.45 eV on average (17%; DD-r²SCAN's missed by 12% and HISS's by 11%) and by up to 1.3 in ZnO, though changes over 0.2 eV within a host all had the right sign. Ten widths in GaN were within 11% on average, but their order was unreliable.", "cross_sections": "Missed badly. 30 of 44 got a value. The 16 that release under three times their relaxation energy were off by a median factor of 10, and by up to 10⁵. The other 14 were off by a median factor of about 6,000, and by up to 10¹⁰ or more, nearly all too low, as were all 7 at attractive centres.", "barriers": "Missed. The cross-sections' own had a value for only 11, which missed by 0.02 eV on average, or as much as their size. Of the 16 classical barriers on the curves, 8 were under 0.1 eV, and the rest were 0.12 to 2.3 eV. So a high barrier or a small cross-section here doesn't show that the real capture is slow."}, "known_error": "A random sample, of 69 levels of 25 defects, was repeated in HSE06 in a cell about twice as large, at one k-point. In gaps over 2 eV the levels moved by 0.3% of the gap on average, the relaxation energies by 1.5% of their mean and the barriers by 5% of theirs. In narrower gaps those were 1.3%, 7% and 27%, the last mostly in a few cases. Cross-sections typically moved under twofold, but at worst by over 10⁵ (in Ge). By the later, fuller set of those repeats, about one in nine distances between the minima, and one in seven Huang–Rhys factors, moved by 10% or more. Searching 26 crossings in all coordinates changed their barriers by about 20% of their mean, and lowered 5 by over 0.1 eV. In a small cell, VASP's HSE06 repeated 172 sums of the two relaxation energies to 0.3% of their mean in the wider gaps, and to 0.5% in the narrower. In one more it ended in another electronic state, and was 55% higher. A barrier that rests on an extended curve is rough. Searching 61 defects again, with three times the random moves, found a lower state at 7 of their 183 stable charges (4%).", "definitions": "Q is the mass-weighted distance along the straight line from the higher charge's minimum (x = 0) to the lower's (x = 1). A charge's relaxation energy is its energy at the other's structure above its own minimum. Its phonon energy is from the cell's curvature along Q about that minimum, and its Huang–Rhys factor counts the phonons in its relaxation. A barrier on the curves is the least classical energy at which the two states meet, with the carrier at its band's edge. Tunnelling or a crossing off the line can make a real activation energy far lower, and a repulsive centre's field adds to it. Marcus's is (released − λ)²/4λ, for the mean relaxation energy λ, where the two are within twofold. A capture is inverted if it releases more than the final charge's relaxation energy. Light's energies are vertical ones, between the level and that band's edge. They're given where they lie in the gap and both charges keep the carrier on the defect, and don't show that it glows. A width is at half height, for a Gaussian. It takes one vibration along the line for all those in the cell, and so is narrower than they would give wherever soft and stiff ones both take part. A cross-section is for direct capture by many phonons alone, into one final structure, and is the coefficient over √(3kT/m), with the density-of-states mass. It leaves out capture through excited or hydrogen-like states, other vibrations, Auger capture and light, so a real one can be far larger. The carrier is taken to be in its band, though many oxides trap holes by themselves. A host's atom between the sites, with an empty site beside it, has sometimes just swung aside by about 1 Å, with its bonds whole. A small v is a vacancy.", "notes_with_values_in_HSE06_unless_they_name_another_method": ["Some of these results are doubtful; see the notes after them."], "band_gap_eV": {"HSE06": 0.79, "DD-r²SCAN": 0.7, "HISS": 1.06, "r²SCAN": 0.45}, "level_above_valence_band_eV": {"HSE06": 0.44, "DD-r²SCAN": 0.37, "HISS": 0.58}, "distance_between_the_minima_u½Å": {"HSE06": 2.92, "DD-r²SCAN": 2.25, "HISS": 3.1}, "longest_move_of_an_atom_Å": {"HSE06": 0.13, "DD-r²SCAN": 0.1, "HISS": 0.15}, "states": [{"charge": -1, "net_spin_μB": 0, "structure_in_HSE06": "One N lies 0.52 Å from a 4-fold site of Ge, with 3 Ge at 1.94 Å. A 4-fold site of Ge is empty, 2.97 Å from the N.", "relaxation_energy_eV": {"HSE06": 0.08, "DD-r²SCAN": 0.04, "HISS": 0.11}, "phonon_energy_meV": {"HSE06": 10, "DD-r²SCAN": 9, "HISS": 10}, "Huang_Rhys_factor": {"HSE06": 8.1, "DD-r²SCAN": 4.7, "HISS": 11.0}}, {"charge": -2, "net_spin_μB": 1, "structure_in_HSE06": "One N lies 0.52 Å from a 4-fold site of Ge, with 3 Ge at 1.94 Å. A 4-fold site of Ge is empty, 2.97 Å from the N.", "relaxation_energy_eV": {"HSE06": 0.1, "DD-r²SCAN": 0.07, "HISS": 0.13}, "phonon_energy_meV": {"HSE06": 10, "DD-r²SCAN": 10, "HISS": 11}, "Huang_Rhys_factor": {"HSE06": 11.0, "DD-r²SCAN": 6.9, "HISS": 12.0}}], "electron_capture": {"reaction": "N_Ge–v_Ge(-1) + e⁻ → N_Ge–v_Ge(-2)", "centre": "repulsive", "energy_released_eV": {"HSE06": 0.36, "DD-r²SCAN": 0.34, "HISS": 0.48}, "barrier_rests_on_an_extended_curve_in": "HISS", "barrier_on_the_curves_eV": {"HSE06": 0.13, "DD-r²SCAN": 0.17, "HISS": 0.23}, "Marcus's_barrier_eV": {"HSE06": 0.19, "DD-r²SCAN": 0.36, "HISS": 0.26}, "emitted_light_eV": {"HSE06": 0.25, "DD-r²SCAN": 0.27, "HISS": 0.35}, "its_width_at_0_K_eV": {"HSE06": 0.08, "DD-r²SCAN": 0.07, "HISS": 0.09}, "absorbed_light_that_frees_the_carrier_eV": {"HSE06": 0.43, "DD-r²SCAN": 0.38, "HISS": 0.6}, "doubts_on_the_cross_section": "In HSE06 the capture releases over three times its relaxation energy, where one vibration gives far too little, and other routes usually take over.", "direct_multiphonon_cross_section_at_300_K_cm²": {"HSE06": 1.6e-17, "DD-r²SCAN": 3.6e-18, "HISS": 7e-19}, "its_range_among_the_hybrids_in_decades": 1.4, "in_HSE06": {"coupling_eV_per_u½Å": 0.006, "coupling_taken_at": "N_Ge–v_Ge(-2)", "Sommerfeld_factor_at_300_K": 0.17, "coefficient_at_300_K_cm³_per_s": 4e-10, "cross_section_cm²": {"150 K": 3.4e-19, "450 K": 6.8e-17}, "its_activation_energy_near_300_K_eV": 0.11}}, "hole_capture": {"reaction": "N_Ge–v_Ge(-2) + h⁺ → N_Ge–v_Ge(-1)", "centre": "attractive", "energy_released_eV": {"HSE06": 0.44, "DD-r²SCAN": 0.37, "HISS": 0.58}, "barrier_on_the_curves_eV": {"HSE06": "not found, as the level stops moving", "DD-r²SCAN": "not found, as the level stops moving", "HISS": "not found, as the level stops moving"}, "Marcus's_barrier_eV": {"HSE06": 0.33, "DD-r²SCAN": 0.45, "HISS": 0.42}, "emitted_light_eV": {"HSE06": 0.36, "DD-r²SCAN": 0.33, "HISS": 0.47}, "its_width_at_0_K_eV": {"HSE06": 0.05, "DD-r²SCAN": 0.04, "HISS": 0.07}, "absorbed_light_that_frees_the_carrier_eV": {"HSE06": 0.54, "DD-r²SCAN": 0.44, "HISS": 0.71}, "no_cross_section": "The curves give none."}, "agreement_between_methods": {"the_level_lies": {"in the gap's upper half": "HSE06, DD-r²SCAN and HISS"}, "the_electron's_capture_is": {"inverted": "HSE06, DD-r²SCAN and HISS"}, "the_hole's_capture_is": {"inverted": "HSE06, DD-r²SCAN and HISS"}, "range_of_λ_among_the_hybrids_as_percent_of_its_mean": 76}, "atoms_in_HSE06": {"orbital_that_takes_the_carrier": "By Löwdin's projections at x = 0.5 and one k-point, which can make like atoms differ, it has 20% on Ge4 (mostly p), 10% on Ge6 (mostly p) and 6% on Ge8 (mostly p), and 25% on the half of the atoms that is furthest from the defect.", "bonds_and_near_distances_that_change_most_Å_from_-1_to_-2": ["Ge6–Ge4 2.952 → 3.081", "Ge6–Ge5 3.354 → 3.258", "Ge4–Ge5 3.347 → 3.258", "Ge4–Ge7 2.587 → 2.539", "Ge6–Ge8 2.587 → 2.539", "Ge7–Ge9 2.536 → 2.495", "Ge10–Ge8 2.536 → 2.495", "Ge9–Ge11 2.496 → 2.472", "Ge10–Ge12 2.496 → 2.472"], "shortest_distances_between_a_vacancy's_neighbours_Å": ["Ge–Ge 2.95 → 3.08 (4.00 in the perfect crystal)", "Ge–Ge 3.35 → 3.26 (4.00 in the perfect crystal)", "Ge–Ge 3.35 → 3.26 (4.00 in the perfect crystal)", "Ge–N 4.15 → 4.13 (4.00 in the perfect crystal)", "Ge–N 4.23 → 4.17 (4.00 in the perfect crystal)", "Ge–N 4.24 → 4.17 (4.00 in the perfect crystal)"], "columns": "atom | place at x = 0, in Å from the defect's middle | move to x = 1, in Å | moments at x = 0 and 1, in μB", "nearest_atoms": ["N1 | -0.86 0.86 0.86 | 0.00 0.00 0.00 | 0.00 0.00", "Ge1 | 0.52 1.83 1.81 | 0.01 -0.02 0.00 | 0.00 0.00", "Ge2 | -1.81 1.83 -0.52 | 0.00 -0.02 -0.01 | 0.00 0.00", "Ge3 | -1.82 -0.53 1.82 | 0.01 -0.01 -0.01 | 0.00 0.00", "Ge4 | -0.15 -2.25 -1.93 | -0.04 0.12 -0.05 | 0.00 0.16", "Ge5 | 2.05 0.27 -2.05 | -0.02 -0.03 0.02 | 0.00 0.03", "Ge6 | 1.93 -2.25 0.16 | 0.05 0.12 0.04 | 0.00 0.16", "Ge7 | -1.73 -0.89 -3.47 | -0.07 -0.03 -0.07 | 0.00 0.06", "Ge8 | 3.47 -0.89 1.73 | 0.07 -0.03 0.06 | 0.00 0.06", "Ge9 | -3.26 -2.25 -4.97 | -0.05 0.00 -0.04 | 0.00 0.03", "Ge10 | 4.97 -2.25 3.26 | 0.04 0.00 0.05 | 0.00 0.03", "Ge11 | -4.73 -0.86 -6.44 | -0.03 0.00 -0.03 | 0.00 0.02", "Ge12 | 6.44 -0.87 4.73 | 0.03 0.00 0.03 | 0.00 0.02"]}, "curves_in_HSE06": {"columns": "x | Q in u½Å | the cell's energy in eV above its own minimum, of N_Ge–v_Ge(-1) | of N_Ge–v_Ge(-2). Brackets mark a point that the curve leaves out, as one charge's electrons are changing their state there or before it, and a dash one that wasn't obtained.", "points": ["-4.66 | -13.59 | 2.620 | –", "-3.50 | -10.20 | 1.413 | –", "-2.37 | -6.91 | 0.619 | (1.133)", "-1.27 | -3.70 | 0.166 | 0.553", "0.00 | 0.00 | 0.000 | 0.104", "0.25 | 0.73 | 0.006 | 0.058", "0.50 | 1.46 | 0.022 | 0.026", "0.75 | 2.19 | 0.046 | 0.006", "1.00 | 2.92 | 0.077 | 0.000", "2.18 | 6.34 | (0.242) | 0.078", "4.40 | 12.84 | – | 0.807", "5.24 | 15.29 | – | 1.412", "6.44 | 18.77 | – | 2.596"]}, "host_crystal": {"primitive_cell_Å": ["0.0000 2.8289 -2.8289", "-2.8285 -2.8288 0.0000", "0.0000 2.8289 2.8289"], "supercell_matrix": [[3, 6, 3], [3, 0, 3], [3, 0, -3]], "nearest_image_Å": 17, "means_over_directions_in_HSE06": {"optical_permittivity": 15.36, "static_permittivity": 15.4}, "masses_of_one_band_and_valley_in_HSE06": {"electron": {"density_of_states": 0.21, "harmonic_mean": 0.12}, "hole": {"density_of_states": 0.39, "harmonic_mean": 0.077}}}, "notes_on_the_results": {"notes_with_values_in_HSE06_unless_they_name_another_method": ["In the search for starts N_Ge–v_Ge(-1) had another spin within 0.1 eV, so its spin is undecided.", "In HSE06, DD-r²SCAN and HISS the level stops moving along the line before it reaches the valence band. An excited state, which an extended curve may follow, or other motions could still take it there, so this doesn't show that holes are captured slowly.", "In HSE06 and DD-r²SCAN part of the carrier's orbital lies far from the defect's middle, so its values may depend on the cell's size.", "In r²SCAN a carrier spread over the cell on relaxing, so there are no values."]}, "run_times": ["HSE06 relaxation and search for lower electronic states in our DFT code, 3 runs (215 atoms): 46 to 58 s each on one H200.", "HSE06 in our DFT code: both charges' relaxations, the points of both curves, and the searches for lower electronic states (215 atoms): 504 s on one H200.", "HSE06 relaxation of the perfect supercell, and band edges in the primitive cell, in our DFT code (216 atoms): 23 s on one H200.", "HSE06 electron–phonon couplings with the band edges in our DFT code (215 atoms): 513 s on one H200.", "DD-r²SCAN in our DFT code: both charges' relaxations, the points of both curves, and the searches for lower electronic states (215 atoms): 696 s on one H200.", "DD-r²SCAN relaxation of the perfect supercell, and band edges in the primitive cell, in our DFT code (216 atoms): 24 s on one H200.", "HISS in our DFT code: both charges' relaxations, the points of both curves, and the searches for lower electronic states (215 atoms): 585 s on one H200.", "HISS relaxation of the perfect supercell, and band edges in the primitive cell, in our DFT code (216 atoms): 38 s on one H200.", "r²SCAN in our DFT code: both charges' relaxations, the points of both curves, and the searches for lower electronic states (215 atoms): 3,673 s on 32 vCPUs (AMD EPYC).", "r²SCAN relaxation of the perfect supercell, and band edges in the primitive cell, in our DFT code (216 atoms): 76 s on 32 vCPUs (AMD EPYC)."]}